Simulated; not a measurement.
{"formula": "Pt2Au13", "space_group": "P-1", "property": "orbital make-up of the electronic states", "method": {"name": "r²SCAN, with Löwdin's projections of the states", "program": "our DFT code", "known_error": "In our tests on 61 crystals, our DFT code and VASP agreed within 0.05 eV on a centre and 1 point on a share nine times in ten, but another choice of orbitals often changes a share by 10 to 60% of itself, and typically moves a centre by 0.1 eV, or by 0.3 for an early metal's d and 0.7 for a metal's p."}, "notes": ["Our DFT code projects the states on free atoms' orbitals, made orthogonal by Löwdin's method, and our own script averages over energy, so counts and shares are approximate.", "A shell's centre is the mean energy of the middle 80% of its filled states, over all its element's atoms, and its marks are the means around their 10% and 90% points. Its count includes its share of the bonds, so a formally empty shell has one too.", "Energies are from the Fermi level, and states are counted down to −12 eV. A shell may have gaps between its marks, so its centre is a mean and needn't be a level. Weight in a distant band can pull a mark far out, and the centre too.", "Densities of states are of both spins, and are converged to about 5%, except beside narrow peaks and in dips. Those at the Fermi level are averaged over about 0.1 eV, so beside a steep edge they take in its tail.", "These states are calculated without spin–orbit coupling, which would split Au 5d and Pt 5d."], "caution": "Some of these results are doubtful; see the notes after them.", "structure": {"cell": {"a": 4.995, "b": 7.121, "c": 7.649, "alpha": 107.45, "beta": 95.95, "gamma": 90.65}, "sites": [["Pt", "2i", 0.0661, 0.1306, 0.3993], ["Au", "1a", 0, 0, 0], ["Au", "2i", 0.1329, 0.2618, 0.7937], ["Au", "2i", 0.1985, 0.3951, 0.1994], ["Au", "2i", 0.2637, 0.5303, 0.5984], ["Au", "2i", 0.3325, 0.6633, 0.0018], ["Au", "2i", 0.3967, 0.8013, 0.4034], ["Au", "2i", 0.4663, 0.9311, 0.7988]], "relaxed_in": "r²SCAN", "starting_structure": "a calculated one from the Alexandria database"}, "values": {"filled_shells": {"Pt 5d": {"electrons_per_atom": 9.2, "centre_eV": -2.48, "lower_mark_eV": -5.5, "upper_mark_eV": -0.9}, "Au 5d": {"electrons_per_atom": 9.8, "centre_eV": -4.27, "lower_mark_eV": -6.4, "upper_mark_eV": -2.1}}, "states_at_the_fermi_level_per_eV_per_atom": 0.28, "mean_states_per_eV_per_atom_in_ranges_from_the_fermi_level": {"−1.5 to 0 eV": 0.62, "−0.3 to 0 eV": 0.29, "0 to 0.3 eV": 0.28, "0 to 1.5 eV": 0.28}, "shares_at_the_fermi_level_percent": {"Au 5d": 27, "Pt 5d": 20, "the rest": 53}, "states_at_the_fermi_level_per_eV_per_atom_of_its_element": {"Pt 5d": 0.42, "Au 5d": 0.085}}, "ground_state": {"method": "r²SCAN", "program": "our DFT code", "energy_above_hull_meV_per_atom": 8, "magnetic_order": "none"}, "notes_on_the_results": {"notes": ["Within 1.5 eV of the Fermi level the density of states, per eV and atom and averaged over about 0.1 eV, is highest (1.13) at −1.45 eV. Within 1.5 eV of the Fermi level it is lowest (0.26) at +1.15 eV.", "The rest of the states lies in shells that aren't named, such as most elements' outer s, or in no orbital, as between the atoms. At the Fermi level it is so large that the named shells are a poor description. Most metals' empty p shells aren't projected on, so their neighbours' counts and shares take in part of that weight."]}, "run_times": {"this_property": ["Our DFT code, r²SCAN single point with density of states (15 atoms, 210 k-points, 1,170-point k-mesh for the density of states): 81 s on 16 vCPUs (AMD EPYC)."]}}